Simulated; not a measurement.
{"formula": "KBiCdBr6", "space_group": "P-31c", "property": "band gap", "method": {"name": "HSE06, without phonons or spin–orbit coupling, but for the values that name the coupling", "program": "dft", "known_error": "In our tests on 56 compounds of Tl, Pb or Bi, HSE06 without spin–orbit coupling missed the measured gap by 0.5 eV on average, and was usually too wide."}, "notes": ["HSE06's band edges were sought on its k-mesh, at points where the ground state's bands lie at or near their edges, and where its own levels pointed to a narrower gap. So a place that symmetry doesn't fix is usually taken from those bands, and is only rough.", "The change that spin–orbit coupling makes to the gap is from HSE06 made self-consistent with it.", "In our tests on 16 gaps under 4 eV, HSE06 with the coupling was 0.2 eV narrower than measured on average, and it can be 1 eV narrower in an ionic crystal.", "Coordinates of k are in the reciprocal axes of the conventional cell."], "structure": {"cell": {"a": 7.257, "c": 13.783}, "sites": [["K", "2b", 0, 0, 0], ["Bi", "2c", "1/3", "2/3", 0.25], ["Cd", "2d", "2/3", "1/3", 0.25], ["Br", "12i", 0.0097, 0.3731, 0.6315]], "relaxed_in": "r²SCAN+rVV10", "starting_structure": "a calculated one from the Alexandria database"}, "values": {"band_gap_eV": 4.39, "gap_type": "indirect", "valence_top_at": "near k = (0.33, 0, 0)", "conduction_bottom_at": "near k = (0, 0, 0.44)", "least_direct_gap_eV": 4.54, "least_direct_gap_at": "near k = (0, 0, 0.44)", "band_gap_with_spin_orbit_eV": 3.34, "gap_type_with_spin_orbit": "indirect, but nearly direct", "least_direct_gap_with_spin_orbit_eV": 3.36}, "ground_state": {"method": "r²SCAN+rVV10", "program": "dft", "energy_above_hull_meV_per_atom": 23, "band_gap_eV": 3.91, "band_gap_with_spin_orbit_eV": 2.88, "magnetic_order": "none"}, "run_times": {"this_property": ["HSE06 single point with band energies, 2 runs (18 atoms, 12 k-points): 38 s (bands at 4 k-points) and 39 s (bands at 5 k-points) on 16 vCPUs (AMD EPYC).", "HSE06+SOC single point with band energies (18 atoms, 12 k-points, bands at 4 k-points): 3.0 min on 32 vCPUs (AMD EPYC).", "Together these used 1.9 vCPU-hours."]}}